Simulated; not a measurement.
{"reaction": "BaF2 → BaF + F", "what": "Loss of F from barium difluoride as a radical, in the gas", "about": "Each species is calculated as one uncharged molecule in vacuum, in its lowest form found, whatever its form in a real solid, liquid or vapour. Molecules are chosen to fill series, and some have never been made.", "series": ["Loss of F from MF2 as a radical, in the gas", "Loss of X from BaX2 as a radical, in the gas"], "method": {"program": "The DFT code, in Gaussian basis sets, with all electrons and scalar relativity (X2C).", "structures": "Shapes, conformers and spins were searched with the learned potential OrbMol-v2. The lowest few of each spin were then relaxed in PBE0-D3(BJ), which also gave the harmonic vibrations. That used x2c-TZVPPall on C and H, and the energies' basis on other atoms.", "energies": "Single points on those structures, each with a search for lower electronic states, in x2c-TZVPPall (quadruple zeta from K on) with added diffuse functions, and with no counterpoise correction. Open shells are unrestricted, and so is a singlet where that lowers it. Each species has the spin that is lowest in ωB97M-V, which is the main method. ωB97M(2) is a double hybrid.", "CCSD(T)": "On restricted Hartree–Fock orbitals, in x2c-TZVPPall, plus MP2's change on going to x2c-QZVPPall with added diffuse functions. Hf to Hg instead have cc-pwCVTZ-PP and cc-pwCVQZ-PP, with core potentials. The valence is correlated, with any shells just under it, and the rest is frozen. It isn't extrapolated to a complete basis.", "thermal_terms": "An ideal gas at 1 bar, of rigid rotors with PBE0-D3(BJ)'s unscaled harmonic vibrations. The entropy of modes under about 100 cm⁻¹ is damped by Grimme's formula. Only one conformer counts, so entropies and free energies of floppy molecules are rough. All the methods share these terms, and the spin–orbit shift.", "charges_and_bond_orders": "Intrinsic charges and spin populations come from the DFT code's own form of intrinsic atomic orbitals, and bond orders are Wiberg–Mayer indices in similar orbitals.", "spin_orbit_coupling": "Its shift is that of self-consistent two-component PBE0, in a triple-zeta basis with spin–orbit core potentials on heavy atoms. A light degenerate radical has its first-order lowering instead, and a free F, Cl or Br atom has its hydride's shift plus that lowering (an atom's from the DFT code's built-in PBE atom)."}, "check_against_measurements": "This reaction counts as unchecked, as the check had too few cases like it. On 36 measured main-group bond enthalpies (nearly all to H, halogens or alkyls, and none of them to Ga or In), ωB97M-V is off by a mean of 10 kJ/mol (3.1%), and passes the marks that were set beforehand.", "check_of_the_search": "Of 139 random reactions that were searched again, with 2.5 times the effort and other random starts, 0 of 263 species and 2 of 32 saddles came out over 4 kJ/mol lower. The largest fall in a barrier was 41 kJ/mol (13%). The reaction enthalpies moved by a mean of 0.1 kJ/mol (0.04%). That leaves out 1 whose repeat hadn't ended.", "products_less_reactants": {"enthalpy_at_298_K_kJ_per_mol": {"ωB97M-V": 592.6, "PBE0-D3(BJ)": 573.1, "r²SCAN-D4": 589.9, "ωB97M(2)": 574.2, "CCSD(T)": 574.3}, "agreement": "The 5 values agree on its sign. They span 20 kJ/mol, or 3% of ωB97M-V's.", "its_parts_kJ_per_mol": {"ωB97M-V electronic energy": 594.5, "spin–orbit shift": -1.4, "PBE0-D3(BJ) zero-point energy": -3.0, "heating to 298 K": 2.5}, "PBE0-D3(BJ)_entropy_at_298_K_J_per_mol_K": 111, "ωB97M-V_Gibbs_energy_at_1_bar_kJ_per_mol": {"298 K": 559, "500 K": 536, "700 K": 513}, "D3(BJ)_dispersion's_part_of_PBE0's_value_kJ_per_mol": 0.5}, "the_broken_bond_in_PBE0-D3(BJ)": {"ligand": "F", "distances_Å": {"Ba–F": 2.206}, "bond_order": 0.26, "relaxed_force_constant_N_per_m": 183, "ligand's_intrinsic_charge_e": -0.97, "ligand's_Bader_charge_e": -0.82, "electronic_energy_to_part_the_unrelaxed_fragments_kJ_per_mol": 575, "their_relaxation_afterwards_kJ_per_mol": {"the rest": -2, "the ligand": 0}}, "ceilings_on_the_rate": {"method": "A rough ceiling, as no path was searched: the equilibrium constant, times the rate at which the two products would rejoin if every collision of hard spheres 5 Å across did so, and at most kT/h. A barrier to rejoining, a change of spin or the need to line up makes the real rate lower, perhaps by powers of ten. It's the forward rate alone, in the high-pressure limit, so a small molecule at a reactor's pressure can be far slower, and a surface far faster. The rates aren't checked against measurements, and an error of 10 kJ/mol changes one 8-fold at 300 °C. The methods share their entropies, whose error can be tenfold too, and isn't in the spread.", "200 °C": {"log10_of_the_rate_per_s": {"ωB97M-V": -49.6, "PBE0-D3(BJ)": -47.4, "r²SCAN-D4": -49.3, "ωB97M(2)": -47.5, "CCSD(T)": -47.5}, "spread_across_methods_in_powers_of_ten": 2.2, "in_ωB97M-V": {"set_by": "the products' parting", "ΔH_kJ_per_mol": 593, "log10_of_the_prefactor_of_exp(−ΔH/RT)_per_s": 15.9}}, "300 °C": {"log10_of_the_rate_per_s": {"ωB97M-V": -38.2, "PBE0-D3(BJ)": -36.4, "r²SCAN-D4": -37.9, "ωB97M(2)": -36.5, "CCSD(T)": -36.5}, "spread_across_methods_in_powers_of_ten": 1.8, "in_ωB97M-V": {"set_by": "the products' parting", "ΔH_kJ_per_mol": 593, "log10_of_the_prefactor_of_exp(−ΔH/RT)_per_s": 15.9}}, "400 °C": {"log10_of_the_rate_per_s": {"ωB97M-V": -30.1, "PBE0-D3(BJ)": -28.6, "r²SCAN-D4": -29.9, "ωB97M(2)": -28.7, "CCSD(T)": -28.7}, "spread_across_methods_in_powers_of_ten": 1.5, "in_ωB97M-V": {"set_by": "the products' parting", "ΔH_kJ_per_mol": 594, "log10_of_the_prefactor_of_exp(−ΔH/RT)_per_s": 15.9}}}, "species": [{"species": "BaF2", "name": "barium difluoride", "formula": "BaF2", "spin": "singlet", "starts_relaxed": {"by the learned potential": 8, "by DFT, until clearly higher": 3}, "in_PBE0-D3(BJ)": {"bonds_to_the_centre": [{"ligand": "F", "count": 2, "distances_Å": {"Ba–F": 2.206}, "bond_order": 0.26, "relaxed_force_constant_N_per_m": 183, "ligand's_intrinsic_charge_e": -0.97}], "angles_degrees": {"F–Ba–F": [120]}, "centre's_charge_e": {"intrinsic": 1.95, "Bader": 1.65}, "dipole_moment_D": 6.6, "highest_filled_level_eV": -8.32, "orbital_gap_eV": 7.0, "zero_point_energy_kJ_per_mol": 5.8, "entropy_at_298_K_J_per_mol_K": 293, "strongest_harmonic_infrared_bands_[cm⁻¹,km/mol]": [[428, 242], [451, 71]], "atoms_Å": "Ba 0.000 0.000 0.000; F -2.059 -0.565 0.555; F 1.172 -1.309 -1.333"}}, {"species": "BaF", "name": "barium monofluoride", "formula": "BaF", "spin": "doublet", "⟨S²⟩_in_ωB97M-V": 0.75, "starts_relaxed": {"by the learned potential": 8, "by DFT, until clearly higher": 1}, "in_PBE0-D3(BJ)": {"bonds_to_the_centre": [{"ligand": "F", "count": 1, "distances_Å": {"Ba–F": 2.148}, "bond_order": 0.28, "relaxed_force_constant_N_per_m": 222, "ligand's_intrinsic_charge_e": -0.99}], "centre's_charge_e": {"intrinsic": 0.99, "Bader": 0.81}, "centre's_intrinsic_spin_population": 0.99, "dipole_moment_D": 2.79, "highest_filled_level_eV": -3.4, "orbital_gap_eV": 1.85, "zero_point_energy_kJ_per_mol": 2.8, "entropy_at_298_K_J_per_mol_K": 246, "strongest_harmonic_infrared_bands_[cm⁻¹,km/mol]": [[475, 106]], "atoms_Å": "Ba 0.000 0.000 0.000; F -1.829 0.416 1.046"}}, {"species": "F", "name": "fluorine atom", "formula": "F", "smiles": "[F]", "spin": "doublet", "⟨S²⟩_in_ωB97M-V": 0.752}], "run_times": ["search over shapes, conformers and spins, with the learned potential OrbMol-v2, 2 runs (2 to 3 atoms): 11 to 12 s each on 4 vCPUs (AMD EPYC).", "PBE0-D3(BJ) relaxations and vibrations, in the DFT code, 3 runs (1 to 3 atoms): 4 to 130 s each on 4 vCPUs (AMD EPYC).", "single points in four functionals, with PBE0's charges and bond orders, in the DFT code, 3 runs (1 to 3 atoms): 3 to 77 s each on 4 vCPUs (AMD EPYC).", "PBE0 single points without and with spin–orbit coupling, in the DFT code, 3 runs (2 to 3 atoms): 3 to 25 s each on 4 vCPUs (AMD EPYC).", "CCSD(T) in a triple-zeta basis, and MP2 in a quadruple-zeta one, in the DFT code (3 atoms): 12 s on 8 vCPUs (AMD EPYC).", "CCSD(T) in a triple-zeta basis, and MP2 in a quadruple-zeta one, in the DFT code, 2 runs (1 to 2 atoms): 4 to 22 s each on 4 vCPUs (AMD EPYC).", "PBE0-D3(BJ) single points of the two unrelaxed fragments, in the DFT code (2 atoms): 10 s on 4 vCPUs (AMD EPYC)."]}